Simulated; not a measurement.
{"formula": "Ga4Sb3As", "space_group": "P-43m", "property": "point defect", "of": {"defect": "Si on Ga's site"}, "method": {"name": "r²SCAN+rVV10 supercell at one k-point, searched from several starting structures in PBEsol, corrected for its size, and set against HSE06's band edges", "program": "VASP 6.6.1, with our DFT code for the band edges and the permittivity, and pydefect 0.10.1 for the correction", "known_error": "Twenty donors' levels were 0.15 eV from measured ones on average, but the seven deeper than 0.1 eV were 0.4 off and the worst 1.4; formation energies were 0.5 eV off for Schottky and Frenkel pairs, nearly all in halides, and a like calculation of neutral oxygen vacancies was 0.8 eV off."}, "notes": ["The remaining notes are on the crystal's structure and ground state.", "With spin–orbit coupling a gap in r²SCAN+rVV10 is usually too narrow, so it needn't be nearer the real one than the gap without."], "caution": "Some of these results are doubtful; see the notes after them.", "values": {"host_band_gap_eV": 0.47, "stable_charges": [1, 0], "transition_levels": [{"charges": "+1/0", "above_valence_band_eV": 0.46, "below_conduction_band_eV": 0.01, "kind": "shallow donor"}], "formation_energy_with_fermi_level_at_valence_band_top_eV": {"+1": 0.33, "0": 0.78}, "formation_energy_with_fermi_level_in_mid_gap_eV": 0.56, "growth_for_these_energies": {"favours_the_defect": "most", "chemical_potentials_from_elements_at_0_K_eV": {"Si": 0.0, "Ga": -0.41}, "in_equilibrium_with": ["the phases into which the crystal would decompose, in its place", "elemental Sb", "elemental Si", "solid GaAs from the Materials Project"]}}, "structure": {"cell": {"a": 5.993}, "sites": [["Ga", "4e", 0.241, 0.241, 0.241], ["Sb", "3c", 0, 0.5, 0.5], ["As", "1a", 0, 0, 0]], "relaxed_in": "r²SCAN+rVV10", "starting_structure": "an ordered model of a disordered alloy, made by putting other elements into a structure from the Materials Project or the Crystallography Open Database and relaxing it with the learned potential PET-OMat"}, "ground_state": {"method": "r²SCAN+rVV10", "program": "our DFT code", "energy_above_hull_meV_per_atom": 24, "magnetic_order": "none"}, "notes_on_the_results": {"notes": ["Charges from +1 to −1 were calculated, in a supercell of 48 atoms whose images lie 10.4 Å apart. There, at one mean-value k-point, away from Γ, VASP relaxed eight defect structures with PBEsol, and then, with r²SCAN+rVV10, the best at each charge that the defect held. A relaxation stops, often at its first step in the second functional, once it is predicted to gain under 4 meV more in the first or 8 meV in the second, and that gain is counted. One that runs out of steps may have up to 50 meV left. The size correction (after Kumagai and Oba) uses a static permittivity of 14.5, from our DFT code's perturbation theory with r²SCAN. That functional gives this crystal a direct gap of only 0.37 eV, so the permittivity is a rough one, from a coarse k-mesh that avoids the points of high symmetry.", "Aligned by the mean electrostatic potential, HSE06's valence-band top lies 0.14 eV below r²SCAN+rVV10's, and its conduction-band bottom 0.23 eV above r²SCAN+rVV10's, whose gap is 0.10 eV with the supercell's settings. Spin–orbit coupling is left out, and may narrow that gap by up to a few tenths of an eV. Unless it is said below, a deep level stays put while those edges move, so its depth changes by that edge's shift.", "The level (+1/0) is shallow: no deeper state of its electron was found by a search that began in PBEsol, and a hydrogen-like model with a calculated band mass of 0.15 free-electron masses binds it by under 0.01 eV.", "At a charge of +1, it has 1 As at 2.44 Å and 3 Sb at 2.60 Å, where Ga had 1 As at 2.50 Å and 3 Sb at 2.63 Å.", "These energies put the crystal 24 meV per atom above its competing phases of other formulas, which is within the functional's error, so it is taken as level with them, which narrows the chemical potentials' range or fixes them.", "A DX centre isn't ruled out, since the search has missed that deep state of charge −1 in other such donors. With so narrow a gap in r²SCAN the bands are far from parabolic, so the band mass is rough, and so is a shallow level's depth. Only the nearest neighbours are listed, so longer bonds may be left out.", "The remaining notes are on the crystal's structure and ground state.", "In r²SCAN+rVV10, a gap as narrow as this crystal's is often half the real one, or less."]}, "run_times": {"this_property": ["Our DFT code, r²SCAN single point, 2 runs (8 atoms): 6 s (54 k-points) and 9 s (256 k-points) on 4 vCPUs (AMD EPYC).", "Our DFT code, r²SCAN single point with band energies, 4 runs (8 atoms): from 7 s (108 k-points, bands at 3 k-points) to 15 s (108 k-points, bands at 51 k-points) on 4 vCPUs (AMD EPYC), summing to 39 s.", "Our DFT code, HSE06 single point with band energies, 2 runs (8 atoms, 5×5×5 k-mesh): 58 s (bands at 3 k-points) and 59 s (bands at 1 k-point) on 16 vCPUs (AMD EPYC).", "Our DFT code, r²SCAN DFPT permittivity and Born charges with their ground state (8 atoms, 54 k-points): 1.9 min on 4 vCPUs (AMD EPYC).", "Our DFT code, r²SCAN DFPT Γ-point phonons with their ground state (8 atoms, 54 k-points): 10 min on 4 vCPUs (AMD EPYC).", "pydefect, finite-size charge corrections, 7 runs: 2 s each on 4 vCPUs (Intel Xeon), summing to 14 s.", "Its runs, timed or not, include those on the perfect crystal, and any on an element, but not those behind its hull of competing phases."]}}